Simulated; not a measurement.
{"formula": "Ce3Ga3Ge2O10S3", "space_group": "P-62c", "property": "relaxed structure and ground state", "method": {"name": "BLYP", "program": "dft", "in_general": "The crystal is relaxed with density functional theory in a plane-wave PAW code, using BLYP, a GGA functional, with spin. DFT starts from a learned potential's guess (PET-MAD or PET-OMat) where that lies near the starting structure, and from the starting structure too where the guess goes far. A few collinear magnetic orders are tried wherever a moment survives, and the relaxation keeps the starting symmetry unless such an order lowers it. All this is at 0 K, for perfectly ordered crystals, without zero-point energy, spin–orbit coupling, a Hubbard U or long-range dispersion forces.", "caveats": ["The starting structure is from Yan et al., Dalton Transactions, 2025, doi:10.1039/d5dt01100k."]}, "notes": ["Ce's 4f electrons are in the valence. Functionals often place such levels poorly, and we haven't tested BLYP on them."], "caution": "Some of these results are doubtful; see the notes after them.", "values": {"volume_Å3_per_atom": 16.74, "density_g_per_cm3": 4.87, "formation_energy_eV_per_atom": -2.159, "band_gap_eV": 0.26, "magnetic_order": "ferromagnetic", "net_spin_moment_μB_per_formula_unit": 3.0, "largest_atomic_spin_moment_μB": 0.93}, "structure": {"cell": {"a": 10.366, "c": 7.555}, "sites": [["Ce", "6h", 0.022, 0.3852, 0.25], ["Ga", "6g", 0.8129, 0, 0], ["Ge", "4f", "1/3", "2/3", 0.0109], ["O", "2c", "1/3", "2/3", 0.25], ["O", "6g", 0.1778, 0, 0], ["O", "12i", 0.1589, 0.5073, 0.5344], ["S", "6h", 0.0211, 0.6975, 0.25]], "relaxed_in": "BLYP", "starting_structure": "a measured one, from a paper's table", "before_relaxation": {"space_group": "P-62c", "cell": {"a": 10.099, "c": 7.474}, "sites": [["Ce", "6h", 0.0232, 0.3805, 0.25], ["Ga", "6g", 0.8097, 0, 0], ["Ge", "4f", "1/3", "2/3", 0.0131], ["O", "2c", "1/3", "2/3", 0.25], ["O", "6g", 0.177, 0, 0], ["O", "12i", 0.1599, 0.5038, 0.5337], ["S", "6h", 0.014, 0.6902, 0.25]]}}, "notes_on_the_results": {"notes": ["Relaxed Ce₃Ga₃Ge₂O₁₀S₃: space group P-62c, 42 atoms in the primitive cell, 16.74 Å³ per atom, 4.87 g/cm³", "Neighbours: Ce has 7 O at 2.37 to 3.08 Å and 2 S at 3.24 and 3.27 Å [1 more S at 3.93 Å]. Ga has 2 O at 1.89 Å (115° apart) and 2 S at 2.30 Å [GaO₂S₂ tetrahedron, angles 104 to 115°]. Ge has 4 O (3 at 1.77 and 1 at 1.81 Å) [GeO₄, with angles of 101 and 116°]. O1 has 2 Ge at 1.81 Å (180° apart) and 3 Ce at 3.08 Å. O2 has 2 Ga at 1.89 Å (125° apart) and 2 Ce at 2.78 Å. O3 has 1 Ge at 1.77 Å and 2 Ce at 2.37 and 2.54 Å. S has 2 Ga at 2.30 Å (110° apart) and 2 Ce at 3.24 and 3.27 Å. The shortest Ga–Ga distance is 3.36 Å, Ce–Ge 3.57 Å, Ge–Ge 3.61 Å, Ce–Ga 3.77 Å and Ce–Ce 3.80 Å.", "Formation energy: −2.159 eV per atom, from fcc Ce (space group Fm-3m), α-Ga (space group Cmce), Ge (space group Fd-3m), O₂ molecules and orthorhombic S₈ (space group Fddd).", "Magnetism: undecided, since the lowest states are too close to rank with confidence. One has opposed spins and no net moment, and the results here are for another, which is ferromagnetic, with a net moment of 3.00 μB per formula unit (μ₀M = 0.099 T). The moments within atomic spheres, whose radii are about 0.4 of each atom's shortest bond and so grow with it, are Ce 0.93 μB.", "This is the lowest state found from 16 collinear starts. On the structure to which parallel spins first relaxed, rougher runs with fewer k-points give the states these energies in meV per Ce, by the share of Ce–Ce pairs that are opposed: half at 3.79 Å, none at 5.36 Å and none at 6.71 Å, −57; parallel with another filling of the orbitals, −14.2; none at 3.79 Å, 1/3 at 5.36 Å and 2/3 at 6.71 Å, −3.1; none at 3.79 Å, 2/3 at 5.36 Å and none at 6.71 Å, −1.6; parallel, 0; all at 3.79 Å, none at 5.36 Å and none at 6.71 Å, +26. With the full k-points, the best other state lies 0.6 meV per Ce higher. The gap depends on the order: in BLYP and on the same k-points, the other state, with opposed spins and no net moment, has a gap that is 0.07 eV wider. Relaxing this state failed or led to another, so its structure is not its own minimum. The list leaves out further states, from +4.0 up.", "Parallel spins gain 58 meV per Ce by a distortion that changes the crystal's symmetry, to which an opposed order led, and the comparison allows for that. Much of that gain may come from another filling of the f orbitals, and not from the atoms' moves.", "The list is from before parallel spins gained 58 meV per Ce, so its differences hold much of that gain, and aren't couplings of the spins.", "Band gap (BLYP): 0.26 eV. Whether it is direct is left open, since the calculated cell is nearly 2 copies of a smaller one, whose bands it folds together."]}, "run_times": {"this_calculation": ["The learned potential PET-MAD, first guess at the structure, which DFT may not use (42 atoms): 15 s on 4 vCPUs (AMD EPYC).", "BLYP single point, 3 runs (42 atoms): from 88 s (36 k-points, light settings) to 5.1 min (36 k-points, spin-polarised, light settings) on 4 vCPUs, summing to 10 min.", "BLYP single point, 23 runs (spin-polarised): from 49 s (42 atoms, 4×4×4 k-mesh, light settings) to 37 min (84 atoms, 18 k-points, light settings) on 16 vCPUs, summing to 4.3 h.", "BLYP single point, 7 runs (84 atoms, spin-polarised): from 24 min (100 k-points) to 3.2 h (32 k-points, light settings) on 32 vCPUs, summing to 9.3 h.", "BLYP relaxation, 6 runs (spin-polarised): from 2.5 min (42 atoms, 80 k-points, 2 steps) to 78 min (84 atoms, 100 k-points, 7 steps) on 16 vCPUs, summing to 2.3 h.", "BLYP relaxation, 2 runs (84 atoms, 100 k-points, spin-polarised): 87 min (8 steps) and 5.5 h (6 steps) on 32 vCPUs.", "BLYP single point, with its SCF unconverged, 5 runs (84 atoms, spin-polarised, light settings): from 23 min to 50 min (both of those: 32 k-points) on 16 vCPUs, summing to 3.0 h.", "BLYP single point with band energies, 4 runs (42 atoms, 80 k-points, spin-polarised): from 4.0 min to 11 min (both of those: bands at 3 k-points) on 16 vCPUs, summing to 29 min.", "Together these used 682 vCPU-hours."]}}